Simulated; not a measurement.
{"formula": "La2W2O9", "space_group": "P-1", "property": "point defect", "of": {"defect": "interstitial H"}, "method": {"name": "DD-RSH-CAM supercell at one k-point, with the atoms held where r²SCAN left them after a search in PBEsol, and corrected for its size", "program": "VASP 6.6.1, with our DFT code for the band gap and the permittivities, and pydefect 0.10.1 for the correction", "known_error": "This sort of defect wasn't checked systematically, but donors' levels deeper than 0.1 eV were 0.4 eV from measured ones on average, and anion vacancies' 0.2 eV."}, "notes": ["Charges from +1 to −1 were calculated, in a supercell of 78 atoms whose images lie 9.7 Å apart. There, at one mean-value k-point, away from Γ, VASP relaxed eleven defect structures with PBEsol, and then, with r²SCAN, the best at each charge that the defect held. A relaxation stops, often at its first step in the second functional, once it is predicted to gain under 4 meV more in the first or 8 meV in the second, and that gain is counted. One that runs out of steps may have up to 50 meV left. The size correction (after Kumagai and Oba) uses a static permittivity of 15 to 39 by axis.", "Only its likeliest places were calculated, so a lower one may have been missed. Only the nearest neighbours are listed, so longer bonds may be left out.", "The remaining notes are on the crystal's structure and ground state.", "In a wide-gap oxide of Ti, V, Nb, Ta, Mo or W, the gap in r²SCAN is typically 0 to 15% below the measured edge of absorption, by our tests."], "caution": "Some of these results are doubtful; see the notes after them.", "structure": {"cell": {"a": 7.048, "b": 7.292, "c": 7.304, "alpha": 70.42, "beta": 83.41, "gamma": 84.98}, "sites": [["La", "2i", 0.124, 0.4123, 0.2708], ["La", "2i", 0.3427, 0.8486, 0.742], ["W", "2i", 0.2219, 0.9385, 0.2711], ["W", "2i", 0.3435, 0.3543, 0.7971], ["O", "2i", 0.0091, 0.0955, 0.2288], ["O", "2i", 0.1581, 0.7459, 0.4909], ["O", "2i", 0.1545, 0.354, 0.65], ["O", "2i", 0.1818, 0.5282, 0.9038], ["O", "2i", 0.2275, 0.8181, 0.0887], ["O", "2i", 0.3127, 0.0899, 0.4166], ["O", "2i", 0.3564, 0.1973, 0.0544], ["O", "2i", 0.4786, 0.4649, 0.292], ["O", "2i", 0.4873, 0.1542, 0.7233]], "relaxed_in": "r²SCAN", "starting_structure": "a measured one from the Crystallography Open Database"}, "values": {"host_band_gap_eV": 5.59, "stable_charges": [1, 0, -1], "transition_levels": [{"charges": "+1/0", "above_valence_band_eV": 4.44, "below_conduction_band_eV": 1.15}, {"charges": "0/-1", "above_valence_band_eV": 5.25, "below_conduction_band_eV": 0.34}]}, "ground_state": {"method": "r²SCAN", "program": "our DFT code", "energy_above_hull_meV_per_atom": 0, "magnetic_order": "none"}, "notes_on_the_results": {"notes": ["VASP then ran DD-RSH-CAM on four of the defect's structures and on the perfect cell, with the atoms held. Those are the states that were stable in r²SCAN or might become so, and the hybrid hasn't tested any other charge. The valence-band top is the perfect cell's highest level, moved by r²SCAN's step from its k-point to the true top, and the gap of 5.6 eV is DD-RSH-CAM's by our DFT code. These values leave out spin–orbit coupling, which narrows the ground state's gap by 0.02 eV. DD-RSH-CAM's share of exact exchange falls from 100% at short range to 22% at long range, which is the inverse of the crystal's electronic permittivity, and is half way between at 0.3 Å. Where a band edge is made of d levels whose shell isn't full, DD-RSH-CAM's gap can be far too wide: by 1 to 3 eV in the monoxides from MnO to NiO (Liu et al., 2020, J. Phys.: Condens. Matter 32, 015502). In our tests it is 0.7 eV too wide in TiO₂, whose shell is empty, and in LiCoO₂, whose cobalt has no moment, it is 6.5 eV where HSE06 gives 4.2.", "As the Fermi level rises through the gap, the defect's charge goes from +1 to 0, then −1. (+1/0) lies 4.44 eV above the valence-band top and 1.15 eV below the conduction-band bottom. (0/−1) lies 5.25 eV above the valence-band top and 0.34 eV below the conduction-band bottom.", "Counting from the valence-band top, the study from r²SCAN's energies, in HSE06's gap of 4.5 eV, has (+1/0) at 3.66 eV; (0/−1) unsettled at 4.10 eV. That puts (+1/0) 0.83 eV below HSE06's conduction-band bottom. That study's energy at a charge of 0 isn't plain r²SCAN's, whose self-interaction tends to spread a carrier. The trapped electron's energy is taken from its orbital, as calculated in the same structure without that carrier.", "At a charge of +1, it has 1 O at 0.98 Å. At a charge of 0, with one unpaired electron and 78% of the atoms' spin on one W, it has 1 O at 0.98 Å. At a charge of −1, it has 1 W at 1.78 Å and 1 La at 2.33 Å.", "With self-interaction taken out, the study in r²SCAN traps an electron 0.83 eV from the conduction-band bottom, at a charge of 0. Methods can differ by half an eV or more on such a carrier, even on one structure.", "In the study in r²SCAN, the last electron at a charge of −1 is bound hardly more deeply, if at all, than one that traps itself in the perfect crystal, which gains 0.61 eV with its self-interaction avoided. So it may belong or pass to the host, and that charge may not be stable.", "Another form of this crystal is 4 meV per atom lower, so this one may be unstable to a distortion that this supercell can't hold."]}, "run_times": {"this_property": ["Our DFT code, r²SCAN DFPT permittivity and Born charges with their ground state (26 atoms, 36 k-points, further k-points of its own for the field's response): 4 s on one H100 GPU.", "Our DFT code, RPA@r²SCAN dielectric matrix at one q-point with its ground state (26 atoms, 2 k-points, 1,464 empty bands, 150 eV screening cutoff): 60 s on 16 vCPUs (AMD EPYC).", "Our DFT code, DD-RSH-CAM single point (26 atoms, 3×3×3 k-mesh): 2.7 min on 16 vCPUs (AMD EPYC).", "Our DFT code, DD-RSH-CAM's screened stand-in single point with band energies (26 atoms, 3×3×3 k-mesh, bands at 1 k-point): 3.4 min on 16 vCPUs (AMD EPYC).", "Our DFT code, r²SCAN single point (26 atoms, 36 k-points): 26 s on 4 vCPUs (Intel Xeon Platinum 8259CL).", "Our DFT code, HSE06 single point with band energies (26 atoms, 3×3×3 k-mesh, bands at 1 k-point): 2.2 min on 16 vCPUs (AMD EPYC).", "Our DFT code, r²SCAN single point with band energies (26 atoms, 60 k-points, bands at 4 k-points): 65 s on 4 vCPUs (Intel Xeon Platinum 8259CL).", "Our DFT code, r²SCAN DFPT Γ-point phonons, permittivity and Born charges with their ground state (26 atoms, 36 k-points, further k-points of its own for the field's response): 6 s on one H100 GPU.", "pydefect, finite-size charge corrections, 20 runs: 2 to 6 s each on 4 vCPUs, summing to 67 s.", "Its runs, timed or not, include those on the perfect crystal, and the semilocal search for the defect's structures."]}}